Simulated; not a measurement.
{"formula": "Fe4Ir2GaGe", "space_group": "P-4m2", "property": "magnetic moments under pressure", "method": {"name": "r²SCAN, from cells of slightly less and more volume with the shape and atoms relaxed, at 0 K", "program": "dft", "known_error": "In our tests of r²SCAN on three strongly magnetic metals, the net moment's fall with pressure was within 12% of the measured one in two of them, but three times too small in YFe₂, and in 29 crystals whose d ln m/d ln V was 1 or more, another meta-GGA found no magnetic order in half, and typically differed by a factor of two in the rest."}, "notes": ["The values leave out spin–orbit coupling.", "The remaining notes are on the crystal's structure and ground state.", "r²SCAN puts the magnetic metals Cr, Fe and Co too low in energy beside many of their compounds, so one that has been made can seem unstable, most of all where that element is among its competing phases.", "r²SCAN can give a metal moments that are too large, or that the real one lacks, and can choose the wrong order."], "values": {"log_moment_slope_with_log_volume": 0.86, "hydrostatic_bulk_modulus_GPa": 198}, "structure": {"cell": {"a": 4.183, "c": 5.913}, "sites": [["Fe", "1a", 0, 0, 0], ["Fe", "1c", 0.5, 0.5, 0.5], ["Fe", "2g", 0, 0.5, 0.2501], ["Ir", "2g", 0, 0.5, 0.7462], ["Ga", "1b", 0.5, 0.5, 0], ["Ge", "1d", 0, 0, 0.5]], "relaxed_in": "r²SCAN", "starting_structure": "a calculated one from the Open Quantum Materials Database"}, "ground_state": {"method": "r²SCAN", "program": "dft", "energy_above_hull_meV_per_atom": 37, "magnetic_order": "ferromagnetic"}, "notes_on_the_results": {"notes": ["With 2% less and more volume (steps of 0.02 in ln V), and the shape and atoms relaxed, in the same magnetic order, the pressure changes by +4.13 and −3.80 GPa, which is a bulk modulus of 198 GPa. Each 1% of volume changes a by 0.31% and c by 0.38%.", "The integral of the spin density's size, which is 1.57 μB per atom, changes by −1.81% when squeezed and by +1.65% when stretched, so d ln m/d ln V is 0.86. The net moment changes by −0.205 and +0.187 μB per formula unit."]}, "run_times": {"this_property": ["r²SCAN relaxation in a fixed cell, 7 runs (8 atoms, 864 k-points, spin-polarised): from 18 s (2 steps) to 29 s (3 steps) on 16 vCPUs, summing to 2.5 min."]}}